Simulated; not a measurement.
{"formula": "C8H10O8", "space_group": "P2_1/c", "property": "spin–orbit splittings at the band edges", "method": {"name": "r²SCAN with spin–orbit coupling", "program": "dft", "known_error": "In our tests on 11 semiconductors with no atom heavier than tellurium, r²SCAN's split-off energies were typically 5% under the measured ones (in Carrier and Wei, arXiv:cond-mat/0403409), while its gaps are usually too narrow, and its spin splittings have had only one test against measurement (Sakano et al., arXiv:1205.3005)."}, "notes": ["The bands, and so the gap, were made self-consistent with spin–orbit coupling, with no atom moved.", "The crystal has an inversion, which with time reversal keeps every level twofold, so no band's spins are split.", "Coordinates of k are in the reciprocal axes of the conventional cell.", "The remaining notes are on the crystal's structure and ground state.", "In a crystal of molecules, the gap in r²SCAN+rVV10 was typically 35 to 45% narrower than by G₀W₀ in our tests."], "structure": {"cell": {"a": 5.125, "b": 17.166, "c": 5.217, "beta": 105.05}, "sites": [["C", "4e", -0.0019, 0.0773, 0.4128], ["C", "4e", 0.148, 0.5558, 0.9033], ["C", "4e", 0.1439, 0.0213, 0.3179], ["C", "4e", 0.3057, 0.6148, 0.8042], ["H", "4e", 0.1079, 0.683, 0.08], ["H", "4e", 0.2575, 0.0371, 0.1773], ["H", "4e", 0.2082, 0.1892, 0.1313], ["H", "4e", 0.4351, 0.2435, 0.0771], ["H", "4e", 0.5399, 0.636, 0.5778], ["O", "4e", 0.0021, 0.1514, 0.3275], ["O", "4e", 0.3087, 0.6841, 0.8765], ["O", "4e", 0.3133, 0.2005, 0.0041], ["O", "4e", 0.4398, 0.5899, 0.6406]], "relaxed_in": "r²SCAN+rVV10", "starting_structure": "a measured one from the Crystallography Open Database"}, "values": {"r²SCAN_gap_without_the_coupling_eV": 2.23, "r²SCAN_gap_with_the_coupling_eV": 2.23, "valence_top_at": "near k = (0.17, 0, −0.46)", "conduction_bottom_at": "Γ", "valence_spin_splitting_meV": 0, "valence_spin_splitting_coefficient_α_eV_Å": 0, "conduction_spin_splitting_meV": 0, "conduction_spin_splitting_coefficient_α_eV_Å": 0}, "ground_state": {"method": "r²SCAN+rVV10", "program": "dft", "energy_above_hull_meV_per_atom": 106, "magnetic_order": "none"}, "notes_on_the_results": {"notes": ["Without the coupling, neither edge is a threefold level that lies clear of the other bands, so no split-off energy is given.", "The remaining notes are on the crystal's structure and ground state.", "Its volume ends 9% smaller than in the measured structure from which it began. The calculation leaves out thermal and zero-point expansion."]}, "run_times": {"this_property": ["r²SCAN single point, 2 runs (52 atoms): 16 s (24 k-points) and 29 s (96 k-points) on 16 vCPUs (Intel Xeon).", "r²SCAN single point with band energies, 2 runs (52 atoms, 24 k-points): 18 s (bands at 33 k-points) and 64 s (bands at 53 k-points) on 16 vCPUs (Intel Xeon).", "r²SCAN+SOC single point with band energies (52 atoms, 24 k-points, with a search for the band edges over many further k-points): 31 s on 16 vCPUs (Intel Xeon).", "Together these used 42 vCPU-minutes."]}}